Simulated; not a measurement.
{"step": "CNH* → CN* + H*", "face": "ScSi(010)", "about": "Part of a network of reactions for the thermal atomic layer deposition of ScSi on itself. The slab was cut from the crystal at rev-vdW-DF2's lattice (a = 3.975, b = 9.870, c = 3.658 Å), and is 7.6 Å thick, with its lowest 50% of atoms held and Sc and Si outermost. In rev-vdW-DF2 it had the lowest surface energy of 26 endings of 9 low-index faces that aren't polar, each in its smallest cell, at chemical potentials midway between those of the film's equilibria with its two neighbouring solids. In rev-vdW-DF2's tests of this slab with Cl, CO and an adatom, a finer k-mesh than the energies' moved an energy of adsorption by up to 0.01 eV (0.6%), a wider cell (where the site was the same) by 0.007 eV (0.3%), and more held layers by 0.02 eV (1.1%), where the percentages are of those energies' mean size. Its low work function can bring the program's warning of density in the vacuum, but 7.5 Å more vacuum moved the energies of HN(CH₃)₂, CH₃ and Br by at most 0.001 eV (0.1% of their binding).", "method": "Plane-wave PAW DFT in our DFT code. rev-vdW-DF2 made the structures and vibrations, from starts that learned potentials proposed, and r²SCAN+rVV10, optB88-vdW and RPBE are single points on those structures. optB88-vdW is close kin to rev-vdW-DF2, so their agreement shows little, and RPBE has no dispersion, so it binds large fragments too weakly. A star marks what is adsorbed. Each fragment is alone in its cell on a clean face, where a film that grows is crowded and rough. Energies are electronic, with no zero-point energy unless they say so. The slab is Sc32Si32, with its lowest 32 atoms held, in a cell of 1.16 nm² by 25 Å, with a dipole correction. Its k-mesh is 2×2 shifted for structures and 3×3 for energies, which are extrapolated from a Gaussian smearing of 0.2 eV. Each energy had a search for lower electronic states. rev-vdW-DF2's also tested for a magnet, and the other methods have spin only where it found one. Wavenumbers are with the slab held still, so by the reduced mass the stretch of a bond to one of its atoms is too low, by up to about half where that atom is much the lighter. Reactants and products are each at their lowest found, and apart, from runs that aren't among those timed here. Atoms count as bonded within 1.22 times the sum of their covalent radii plus 0.1 Å, and hollows of different stacking aren't told apart.", "search": "The learned potential PET-MAD began 18 scans and 40 guesses with the bonds half made, and refined the lowest, which it also tried at 24 other places. Another learned potential climbed from 32 copies of the lowest tops. DFT tried 4 of the lowest paths, and a lower one may exist. Moves between sites and conformers are taken to be faster than the step. One calculator jumped between all these structures, which is the likely cause of any warning on its trajectory's energy.", "known_errors": ["Against 15 barriers of small molecules on Ru, Rh, Ir and NiAl, derived from measurements (three are those of functionals that match molecular beams, one of them RPBE), the mean absolute error was 0.41 eV (46% of the mean size) in rev-vdW-DF2, 0.50 (55%) in r²SCAN+rVV10, 0.35 (39%) in optB88-vdW and 0.16 (18%) in RPBE. On average rev-vdW-DF2 put the 7 from the gas 0.56 eV (77%) too low, the 5 splittings on the surface 0.29 eV (31%) too low and the 3 recombinations 0.28 eV (22%) too high. In rev-vdW-DF2, 29 differences between them of over 0.2 eV (0.87 on average) were 58% off, and 86% had the right sign. So rev-vdW-DF2 missed our pass mark (0.2 eV and 25%, with differences under 50% off and 85% right in sign). RPBE met it. Trends between faces are barely tested. No measured case had a halogen, a precursor or a large ligand, or was on Mo or a silicide.", "A random 162 steps were searched again on PET-MAD alone, about three times as hard and from another seed. In rev-vdW-DF2 its top was over 0.1 eV lower (about 14% of a typical barrier) in 24, and that much higher in 11. Only 10 of the lower ones were converged saddles that lead to the products, and those were at most 0.5 eV lower.", "As a test of the program alone, VASP made r²SCAN+rVV10 single points on the same structures for 1099 steps of smaller fragments without spin. Its barriers differed from our DFT code's by a mean 0.004 eV (0.6% of their mean size), and by at most 0.03."], "outcome": "The top is a saddle that was converged on DFT's forces, with a negative curvature along its mode. DFT relaxations from its two sides gave the structures before and after it. Those could stop at 0.05 eV/Å, so either may be a shelf and no true minimum.", "top_above_the_reactants_eV": {"rev-vdW-DF2": 1.13, "r²SCAN+rVV10": 1.2, "optB88-vdW": 1.08, "RPBE": 0.93, "range": "0.27 eV, 25% of their mean size (0.12 eV without RPBE)"}, "reaction_energy_eV": {"rev-vdW-DF2": -0.58, "r²SCAN+rVV10": -0.64, "optB88-vdW": -0.7, "RPBE": -0.81, "range": "0.23 eV, 34% of their mean size (0.12 eV without RPBE)", "signs": "agree"}, "rates": {"about": "By transition-state theory, at kT/h over the highest in free energy of the top and the two sides, with no tunnelling, diffusion or count of equivalent paths. Where two fragments meet, a constant is per site, and is to be multiplied by both coverages. The adsorbate's atoms vibrate harmonically on a rigid slab, with imaginary modes and those under 50 cm⁻¹ raised to that, which understates the entropy of what is loosely bound.", "°C": [200, 300, 400], "forward": {"rev-vdW-DF2_zero_point_change_to_the_top_eV": -0.17, "rev-vdW-DF2_prefactor_over_the_top_at_300_°C_per_s": "3.3e+13", "log10_rate_constant_per_s": {"rev-vdW-DF2": [3.2, 5.1, 6.4], "r²SCAN+rVV10": [2.4, 4.5, 5.9], "optB88-vdW": [3.7, 5.5, 6.8], "RPBE": [5.4, 6.9, 7.9], "range": [3.0, 2.4, 2.0], "range_without_RPBE": [1.3, 1.0, 0.9]}}, "backward": {"rev-vdW-DF2_zero_point_change_to_the_top_eV": -0.03, "rev-vdW-DF2_prefactor_over_the_top_at_300_°C_per_s": "8.4e+12", "log10_rate_constant_per_s": {"rev-vdW-DF2": [-5.0, -1.8, 0.4], "r²SCAN+rVV10": [-6.4, -3.0, -0.6], "optB88-vdW": [-5.7, -2.5, -0.1], "RPBE": [-5.3, -2.1, 0.2], "range": [1.4, 1.2, 1.0], "range_without_RPBE": [1.4, 1.2, 1.0]}}}, "in_rev-vdW-DF2": {"apart": {"CNH*": "C to 2 Sc and 1 Si; N to 2 Sc", "CN*": "C to 2 Sc; N to 1 Sc", "H*": "H to 2 Sc"}, "along_the_path": {"before": {"eV_against_the_top_on_the_structures_mesh": -0.18, "parting_N2–H3_Å": 1.09, "bonded": "C to 2 Sc; N to 1 Sc; H to 1 Sc"}, "top": {"eV_against_the_top_on_the_structures_mesh": 0.0, "parting_N2–H3_Å": 1.45, "bonded": "C to 2 Sc; N to 1 Sc; H to 1 Sc"}, "after": {"eV_against_the_top_on_the_structures_mesh": -1.48, "parting_N2–H3_Å": 3.04, "bonded": "C to 2 Sc; N to 1 Sc; H to 2 Sc"}}, "at_the_top": {"bonds_to_the_slab_Å": {"C1–Sc(s)": [2.26, 2.35], "N2–Sc(s)": [2.51], "H3–Sc(s)": [1.93]}, "own_bonds_Å": {"C1–N2": 1.22}, "bader_charge_e": -1.15, "bader_charges_e": {"C1": 0.2, "N2": -1.17, "H3": -0.17}, "work_function_eV": {"clean": 2.93, "with_it": 3.84}, "d_band_centre_of_the_bonded_atoms_when_clean_eV": 1.38, "largest_move_of_a_slab_atom_Å": 0.27, "wavenumbers_cm-1": "1039i 86 213 284 299 506 514 1342 1767", "structure_Å": "C1 0.00 0.00 1.76; N2 -0.63 -0.69 2.54; H3 -1.54 -1.68 2.01; Sc(s) 1.10 1.19 0.19; Sc(s) -1.17 -1.28 0.16"}}, "run_times": ["a search for a fragment's poses with the learned potential PET-MAD (67 atoms): 87 s on 16 vCPUs (AMD EPYC).", "a search for a step's saddles with the learned potential PET-MAD (67 atoms): 826 s on 16 vCPUs (AMD EPYC).", "rev-vdW-DF2 search for a saddle and its ends in our DFT code, with the learned potential PET-MAD choosing the steps, 2 runs (67 atoms): 547 to 940 s each on 16 vCPUs (Intel Xeon).", "rev-vdW-DF2 relaxation of a slab in our DFT code (64 atoms): 66 s on 16 vCPUs (Intel Xeon).", "rev-vdW-DF2 single point on a slab in our DFT code, with a search for lower electronic states, 3 runs (64 to 67 atoms): 26 to 585 s each on 16 vCPUs (AMD EPYC, Intel Xeon).", "r²SCAN+rVV10 single point on a slab in our DFT code, with a search for lower electronic states, 2 runs (64 to 67 atoms): 99 to 133 s each on 16 vCPUs (AMD EPYC).", "optB88-vdW single point on a slab in our DFT code, with a search for lower electronic states, 2 runs (64 to 67 atoms): 34 to 55 s each on 16 vCPUs (AMD EPYC, Intel Xeon).", "RPBE single point on a slab in our DFT code, with a search for lower electronic states, 2 runs (64 to 67 atoms): 48 to 77 s each on 16 vCPUs (Intel Xeon).", "searches for saddles and their ends with a learned potential, and not DFT (67 atoms): 16 s on one shared H100.", "rev-vdW-DF2 force constants of an adsorbate by finite differences in our DFT code (67 atoms): 657 s on 16 vCPUs (Intel Xeon)."]}